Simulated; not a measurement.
{"formula": "AgMnSe2", "space_group": "P-3m1", "property": "Bader charges", "method": {"name": "r²SCAN, with Bader's analysis of the density", "program": "our DFT code", "known_error": "In our tests on over 100 crystals, our DFT code's and VASP's mean charges of an element differed by 0.01 e in the median, and by about 0.3 e at most, in perchlorates, where our DFT code's match a calculation with all the electrons."}, "notes": ["A Bader charge is not an oxidation state: in a salt it's usually smaller, and in an alloy it also counts how the atoms share the space.", "Our own script averages the atoms' charges, and gives any maximum of the density on a bond between two like atoms of a non-metal or metalloid to those atoms.", "Electrons between the atoms, as in an electride, count as an atom's unless the density has a maximum there.", "The remaining notes are on the crystal's structure and ground state.", "Without a U, r²SCAN can turn an insulating sulfide or selenide with moments into a metal, as r²SCAN did GaV₄S₈ in our tests, though most such metals had no gap in HSE06 either.", "r²SCAN can give a metal moments that are too large, or that the real one lacks, and can choose the wrong order."], "caution": "The crystal's structure or ground state is in some doubt; see the notes after the results.", "values": {"mean_charges_e": {"Ag": 0.42, "Mn": 1.18, "Se": -0.8}, "mean_basin_volumes_Å3": {"Ag": 18.6, "Mn": 11.4, "Se": 25.6}}, "structure": {"cell": {"a": 3.82, "c": 6.427}, "sites": [["Ag", "1a", 0, 0, 0], ["Mn", "1b", 0, 0, 0.5], ["Se", "2d", "1/3", "2/3", 0.2766]], "relaxed_in": "r²SCAN", "starting_structure": "a calculated one from the Alexandria database"}, "ground_state": {"method": "r²SCAN", "program": "our DFT code", "energy_above_hull_meV_per_atom": 26, "magnetic_order": "ferromagnetic"}, "notes_on_the_results": {"notes": ["The remaining notes are on the crystal's structure and ground state.", "The Mn ions lie on a symmetry axis and, by a rough count from the net moment, may have their d level partly filled, and no run started from a Jahn–Teller distortion that alternates from ion to ion. So r²SCAN could have missed a gap that needs such a distortion, or an order of the orbitals or charges."]}, "run_times": {"this_property": ["Our DFT code, r²SCAN single point with Bader charges (4 atoms, 3,179 k-points, spin-polarised): 45 s on 16 vCPUs (Intel Xeon)."]}}